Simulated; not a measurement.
{"formula": "Sc3Te4", "space_group": "C2/m", "property": "orbital make-up of the electronic states", "method": {"name": "r²SCAN+rVV10, with Löwdin's projections of the states", "program": "our DFT code", "known_error": "In our tests on 61 crystals, our DFT code and VASP agreed within 0.05 eV on a centre and 1 point on a share nine times in ten, but another choice of orbitals often changes a share by 10 to 60% of itself, and typically moves a centre by 0.1 eV, or by 0.3 for an early metal's d and 0.7 for a metal's p."}, "notes": ["Our DFT code projects the states on free atoms' orbitals, made orthogonal by Löwdin's method, and our own script averages over energy, so counts and shares are approximate.", "A shell's centre is the mean energy of the middle 80% of its filled states, over all its element's atoms, and its marks are the means around their 10% and 90% points. Its count includes its share of the bonds, so a formally empty shell has one too.", "Energies are from the Fermi level, and states are counted down to −17 eV. A shell may have gaps between its marks, so its centre is a mean and needn't be a level. Weight in a distant band can pull a mark far out, and the centre too.", "Densities of states are of both spins, and are converged to about 5%, except beside narrow peaks and in dips. Those at the Fermi level are averaged over about 0.1 eV, so beside a steep edge they take in its tail.", "The rest of the states lies in shells that aren't named, such as most elements' outer s, or in no orbital, as between the atoms. Most metals' empty p shells aren't projected on, so their neighbours' counts and shares take in part of that weight.", "The d shell of Sc is wide enough to take in part of the neighbours' states, so its weight in the filled states and at the Fermi level can be too high.", "These states are calculated without spin–orbit coupling, which would split Te 5p."], "caution": "The crystal's structure or ground state is in some doubt; see the notes after the results.", "structure": {"cell": {"a": 15.221, "b": 4.114, "c": 7.209, "beta": 117.87}, "sites": [["Sc", "2a", 0, 0, 0], ["Sc", "4i", 0.254, 0, 0.2735], ["Te", "4i", 0.1182, 0, 0.4528], ["Te", "4i", 0.3709, 0, 0.0373]], "relaxed_in": "r²SCAN+rVV10", "starting_structure": "a calculated one from the Alexandria database"}, "values": {"filled_shells": {"Sc 3d": {"electrons_per_atom": 1.8, "centre_eV": -2.9, "lower_mark_eV": null, "upper_mark_eV": -0.3}, "Te 5s": {"electrons_per_atom": 1.8, "centre_eV": -11.8, "lower_mark_eV": -12.4, "upper_mark_eV": -10.7}, "Te 5p": {"electrons_per_atom": 4.7, "centre_eV": -3.4, "lower_mark_eV": -5.0, "upper_mark_eV": -2.0}}, "states_at_the_fermi_level_per_eV_per_atom": 0.33, "mean_states_per_eV_per_atom_in_ranges_from_the_fermi_level": {"−1.5 to 0 eV": 0.13, "−0.3 to 0 eV": 0.37, "0 to 0.3 eV": 0.44, "0 to 1.5 eV": 1.05}, "shares_at_the_fermi_level_percent": {"Sc 3d": 86, "Te 5p": 8, "the rest": 5}, "states_at_the_fermi_level_per_eV_per_atom_of_its_element": {"Sc 3d": 0.66, "Te 5s": 0.002, "Te 5p": 0.048}}, "ground_state": {"method": "r²SCAN+rVV10", "program": "our DFT code", "energy_above_hull_meV_per_atom": 5, "magnetic_order": "antiferromagnetic", "kind_of_order_is_decided_in_this_method": false}, "notes_on_the_results": {"notes": ["Part of Sc 3d lies far down, among the s bands, which pull its lower mark down to −7.4 eV, so that isn't given as a value.", "Within 1.5 eV of the Fermi level the density of states, per eV and atom and averaged over about 0.1 eV, is highest (1.65) at the upper end of that range. Unaveraged, it is under 0.002, as in a gap or a very light band, from about −0.87 to −0.57 eV.", "The remaining notes are on the crystal's structure and ground state.", "The crystal lies 5 meV per atom above another structure of this formula, one built by analogy with a form of Y₃Te₄, in space group Pbam.", "The magnetic order is undecided, since the lowest states are too close to rank with confidence. DFT often gives a metal weak moments that the real one lacks, so this one's may not be real."]}, "run_times": {"this_property": ["Our DFT code, r²SCAN+rVV10 single point with density of states (14 atoms, 9×9×9 k-mesh, 17×17×17 k-mesh for the density of states, spin-polarised): 6.9 min on 16 vCPUs (AMD EPYC)."]}}